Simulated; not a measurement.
{"formula": "FeRhSe2", "space_group": "P-4m2", "property": "Bader charges", "method": {"name": "r²SCAN+rVV10, with Bader's analysis of the density", "program": "our DFT code", "known_error": "In our tests on over 100 crystals, our DFT code's and VASP's mean charges of an element differed by 0.01 e in the median, and by about 0.3 e at most, in perchlorates, where our DFT code's match a calculation with all the electrons."}, "notes": ["A Bader charge is not an oxidation state: in a salt it's usually smaller, and in an alloy it also counts how the atoms share the space.", "Our own script averages the atoms' charges, and gives any maximum of the density on a bond between two like atoms of a non-metal or metalloid to those atoms.", "Electrons between the atoms, as in an electride, count as an atom's unless the density has a maximum there.", "The remaining notes are on the crystal's structure and ground state.", "Without a U, r²SCAN+rVV10 can turn an insulating sulfide or selenide with moments into a metal, as r²SCAN did GaV₄S₈ in our tests, though most such metals had no gap in HSE06 either.", "r²SCAN+rVV10 can give a metal moments that are too large, or that the real one lacks, and can choose the wrong order."], "caution": "The crystal's structure or ground state is in some doubt; see the notes after the results.", "structure": {"cell": {"a": 3.754, "c": 5.677}, "sites": [["Fe", "1a", 0, 0, 0], ["Rh", "1b", 0.5, 0.5, 0], ["Se", "2g", 0, 0.5, 0.2775]], "relaxed_in": "r²SCAN+rVV10", "starting_structure": "a calculated one from the Alexandria database"}, "values": {"mean_charges_e": {"Fe": 0.85, "Rh": -0.08, "Se": -0.38}, "mean_basin_volumes_Å3": {"Fe": 11.2, "Rh": 17.8, "Se": 25.5}}, "ground_state": {"method": "r²SCAN+rVV10", "program": "our DFT code", "energy_above_hull_meV_per_atom": 142, "magnetic_order": "antiferromagnetic"}, "notes_on_the_results": {"notes": ["The remaining notes are on the crystal's structure and ground state.", "In its magnetic order, a distortion strains the crystal by up to 0.3% and shifts atoms by up to 0.05 Å, which is averaged out in the structure that is given."]}, "run_times": {"this_property": ["Our DFT code, r²SCAN+rVV10 single point with Bader charges (8 atoms, 600 k-points, spin-polarised): 41 s on 16 vCPUs (AMD EPYC)."]}}